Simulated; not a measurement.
{"formula": "KTl2Cl4", "space_group": "C2/m", "property": "orbital make-up of the electronic states", "method": {"name": "r²SCAN+rVV10, with Löwdin's projections of the states", "program": "our DFT code", "known_error": "In our tests on 61 crystals, our DFT code and VASP agreed within 0.05 eV on a centre and 1 point on a share nine times in ten, but another choice of orbitals often changes a share by 10 to 60% of itself, and typically moves a centre by 0.1 eV, or by 0.3 for an early metal's d and 0.7 for a metal's p."}, "notes": ["Our DFT code projects the states on free atoms' orbitals, made orthogonal by Löwdin's method, and our own script averages over energy, so counts and shares are approximate.", "A shell's centre is the mean energy of the middle 80% of its filled states, over all its element's atoms, and its marks are the means around their 10% and 90% points. Its count includes its share of the bonds, so a formally empty shell has one too.", "Energies are from the valence-band top, and states are counted down to −17 eV. A shell may have gaps between its marks, so its centre is a mean and needn't be a level. Weight in a distant band can pull a mark far out, and the centre too.", "The shares of the highest filled and the lowest empty state are means over any states that are degenerate with them. Those within 0.3 eV can differ, since a flatter band nearby can outweigh that state.", "The rest of the states lies in shells that aren't named, such as most elements' outer s, or in no orbital, as between the atoms. Most metals' empty p shells aren't projected on, so their neighbours' counts and shares take in part of that weight.", "These states are calculated without spin–orbit coupling, which would split Tl 6p.", "The remaining notes are on the crystal's structure and ground state.", "The gap of a halide in r²SCAN+rVV10 is typically 25 to 35% too narrow, by our tests."], "values": {"filled_shells": {"K 3p": {"electrons_per_atom": 6.0, "centre_eV": -11.92, "lower_mark_eV": -12.0, "upper_mark_eV": -11.8}, "Tl 6s": {"electrons_per_atom": 1.7, "centre_eV": -3.69, "lower_mark_eV": -6.0, "upper_mark_eV": -0.4}, "Tl 6p": {"electrons_per_atom": 0.9, "centre_eV": null, "lower_mark_eV": null, "upper_mark_eV": -1.8}, "Cl 3p": {"electrons_per_atom": 5.5, "centre_eV": -1.91, "lower_mark_eV": -3.6, "upper_mark_eV": -0.9}}, "shares_within_0.3_eV_of_the_valence_band_top_percent": {"Cl 3p": 68, "Tl 6s": 30, "the rest": 1}, "shares_within_0.3_eV_of_the_conduction_band_bottom_percent": {"Cl 3p": 49, "Tl 6s": 44, "Tl 6p": 1, "the rest": 6}, "shares_of_the_highest_filled_state_percent": {"Cl 3p": 68, "Tl 6s": 31, "the rest": 1}, "shares_of_the_lowest_empty_state_percent": {"Cl 3p": 47, "Tl 6s": 43, "the rest": 10}}, "structure": {"cell": {"a": 12.322, "b": 9.885, "c": 9.467, "beta": 129.09}, "sites": [["K", "4i", 0.3649, 0, 0.5786], ["Tl", "2a", 0, 0, 0], ["Tl", "2c", 0, 0, 0.5], ["Tl", "4e", 0.25, 0.25, 0], ["Cl", "4i", 0.2602, 0, 0.7945], ["Cl", "4i", 0.3192, 0, 0.2341], ["Cl", "8j", 0.0631, 0.1769, 0.3531]], "relaxed_in": "r²SCAN+rVV10", "starting_structure": "a calculated one from the Alexandria database"}, "ground_state": {"method": "r²SCAN+rVV10", "program": "our DFT code", "energy_above_hull_meV_per_atom": 67, "magnetic_order": "none"}, "notes_on_the_results": {"notes": ["Part of Tl 6p lies far down, among the s bands, which pull its lower mark down to −14.5 eV, and can pull its centre too, which comes out at −5.53 eV, so neither is given as a value.", "The highest energy at which K 3p holds most of the states is −11.81 eV, and the next band begins 0.85 eV above that."]}, "run_times": {"this_property": ["Our DFT code, r²SCAN+rVV10 single point with density of states (14 atoms, 4×4×4 k-mesh, 8×8×8 k-mesh for the density of states): 57 s on 16 vCPUs (Intel Xeon)."]}}